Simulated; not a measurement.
{"formula": "Na4LiVCl8", "space_group": "Cmmm", "property": "magnetocrystalline anisotropy and orbital moments", "method": {"name": "r²SCAN with spin–orbit coupling, in the projected form, by second variation", "program": "dft", "known_error": "Our tests hardly cover such a crystal, and so don't give its error. r²SCAN has no unique form for spins that can tilt. On 60 random magnets with small cells, in the DFT code but with older PAW data and coarser k-meshes, the spin–orbit part in its multicollinear form, which we trust less, differed from the projected form's by a median of 21%, and had the other sign for 6. In the projected form, second variation came within 10% of self-consistent runs for 56 of the 58 of those that had both."}, "notes": ["These values belong to the calculated collinear order, which may well not be the real one, and another order would have others.", "The anisotropy is for 0 K, and includes the dipolar energy. We haven't tested the orbital moments against measurements.", "The remaining notes are on the crystal's structure and ground state.", "In our tests on five chlorides and bromides, the gap in r²SCAN with a U was up to 1.5 eV too narrow.", "r²SCAN+U can choose the wrong magnetic order, or give one to a crystal that really has none."], "caution": "Some of these results are doubtful; see the notes after them.", "values": {"anisotropy_constant_MJ_per_m3": 0.0005, "anisotropy_energy_meV_per_magnetic_atom": 0.001, "hard_axis": "b", "direction_is_clear_of_the_known_error": false, "spin_magnetisation_T": 0.07, "orbital_moments_μB": {"spins along c": {"V": -0.036}, "spins along a": {"V": -0.036}}}, "structure": {"cell": {"a": 7.882, "b": 11.053, "c": 7.697}, "sites": [["Na", "8m", 0.25, 0.25, 0.2434], ["Li", "2a", 0, 0, 0], ["V", "2d", 0, 0, 0.5], ["Cl", "4i", 0, 0.2247, 0], ["Cl", "4j", 0, 0.2226, 0.5], ["Cl", "8o", 0.2133, 0, 0.2796]], "relaxed_in": "r²SCAN+U (U = 1 eV on V)", "starting_structure": "a calculated one, made by putting other elements into a structure from the Materials Project or the Crystallography Open Database and relaxing it with the learned potential PET-OMat"}, "ground_state": {"method": "r²SCAN+U", "program": "dft", "energy_above_hull_meV_per_atom": 3, "magnetic_order": "ferromagnetic", "kind_of_order_is_decided_in_this_method": false}, "notes_on_the_results": {"notes": ["These values may be far off, even in sign, since it is an insulator whose V has 2 of one spin's d orbitals, and none of the other's, over 80% full.", "Spin–orbit coupling is added to the collinear state by second variation. In r²SCAN the spin moments within atomic spheres are V 1.75 μB. This calculation leaves out the U, so its moments and gap differ from the ground state's. Without spin–orbit coupling, and on a rough k-mesh, the gap is about 1.1 eV.", "The easiest direction comes out as c. Spins along a cost 0.0010 meV per magnetic atom more, and along b, the hardest, 0.2057. The barrier between the first two is K = 0.0005 MJ/m³. K is less than semilocal functionals usually miss by in an insulator, so which direction is easier isn't settled.", "In meV per magnetic atom, the energy along a less that along c is made of +0.0020 from spin–orbit coupling in second variation and −0.0009 from the dipolar fields between the atoms (without a sample's shape). Half the change in each element's spin–orbit energy is Na +0.0000, Li +0.0000, V +0.0011, Cl +0.0009. That splits what two elements cause together equally between them, and would add up to the first part if second order were exact.", "Orbital moments are means over a site's atoms, projected on orthogonalised (Löwdin) atomic orbitals, in second variation, and positive where parallel to the atom's spin.", "The anisotropy field 2|K|/M would be 0.0178 T and the hardness 0.36, but no field, magnetic hardness or energy product is given as a value, since K's sign isn't settled.", "The dipolar part is summed over the spin density of the run without spin–orbit coupling. It leaves out each atom's field on itself, taking an atom to be all the points that lie nearest to it.", "In its projected form, r²SCAN sees the spin density only along the direction that is being tested, so a tilt of the spins away from that direction has no exchange field.", "The finest k-mesh has 288 points, with a smearing of 0.05 eV. The directions are compared by their free energies at that smearing. The PAW data and the cutoff, of 429 eV, are the defaults of the DFT code.", "The remaining notes are on the crystal's structure and ground state.", "The magnetic order is undecided, since the lowest states are too close to rank with confidence.", "The gap depends on the order: in r²SCAN+U and on the same k-points, another state, with opposed spins and no net moment, has a gap that is 0.07 eV wider."]}, "run_times": {"this_property": ["r²SCAN single point (14 atoms, 36 k-points, spin-polarised): 7 s on 4 vCPUs (Intel Xeon).", "NumPy and SciPy, dipolar sum over the spin density: 7 s on 4 vCPUs (Intel Xeon).", "r²SCAN single point with force-theorem magnetic anisotropy, continued from the converged state, 2 runs (14 atoms, 36 k-points, spin-polarised): 26 s and 59 s (288-point k-mesh for the non-self-consistent bands) on 4 vCPUs (Intel Xeon).", "Together these used 6.6 vCPU-minutes."]}}